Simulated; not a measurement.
{"property": "XPS core-level shifts at a defect", "host": "germanium", "formula": "Ge", "space_group": "Fd-3m", "defect": "Sn on a site of Ge next to an interstitial F", "symbol": "Sn_Ge–F_i(-1)", "charge": -1, "series": ["Core-level shifts of F in germanium", "Core-level shifts of Sn in germanium", "Core-level shifts of the host's atoms around a guest on a site of Ge next to an interstitial F in germanium"], "method": "Every value is calculated by DFT, and not measured, in the plane-wave PAW program VASP 6.6.1. The cell has 216 sites, on the measured lattice (at 298 K, doi:10.1107/S0021889875010965), with one mean-value k-point, a cutoff of 410 eV, a finer grid for the density than usual and the PAW files F, Ge_GW and Sn_d. The Ge that gets a hole has Ge_d_GW instead, whose d shell is in the valence, both with the hole and without, but not in the relaxation or the table of atoms. The start is the lowest state of this charge in an earlier search of many sites, shapes and spins, in r²SCAN and HSE06. Its relaxation is in the meta-GGA r²SCAN, as a closed shell. That state's bonds, charges and core levels are used to choose at most three atoms, within 5.5 Å of the defect. On that structure, r²SCAN, the screened hybrid HSE06 and the GGA PBEsol give each one's binding energy as the difference of two total energies (ΔSCF), without and with a whole core hole. Its electron leaves the cell, the valence electrons relax, and the atoms and the other core electrons are held. The hole has no spin, and there is no spin–orbit coupling. Such an energy holds a constant of the PAW file, so only its shift is given, from a reference in the same supercell. Our own code aligns each cell with the perfect one by its far atoms' core levels, and takes out the potential of a charged defect's images, as Kumagai and Oba's point charges (Phys. Rev. B 89, 195205) in the crystal's calculated static permittivity. Bader charges are from critic2, with the smooth valence density summed in the whole density's basins, so they can differ from all-electron ones. The warm-ups start from neutral atoms' density, which in a charged cell draws a harmless warning from VASP's mixer (BRMIX).", "definitions": "A positive shift is to a higher binding energy. It's that between two peaks of one sample, with one Fermi level, in the limit of few defects. A defect that moves the Fermi level also moves all the peaks together, which isn't counted. A charged defect's own potential is counted, with no screening by free carriers or by a nearby defect of the other sign. The initial-state part is from the Kohn–Sham core level in the ground state, and the screening part is the rest, which is negative where the electrons screen the hole better than at the reference. The final state is the one that an SCF with a closed shell reached, and there are no satellites, widths or intensities. Few atoms lie beside a dilute defect, so a shift doesn't show that its peak could be seen. A small v is a vacancy.", "lab_check": "This method missed its lab check, whose mark was a mean miss of 25%. On 36 shifts of a host's atom with one or two known bonds changed, r²SCAN's mean miss was 0.63 eV, or 56% of the measured shifts' mean size (59% in HSE06 and 52% in PBEsol). Of the 34 that were measured at 0.3 eV or more, it gave 33 the right sign and 1 almost no shift, but it gave the smaller shift of Si–H in silicon the wrong sign. All are lines of O, C, Si, Ge or As, so no metal's line was checked, and none was measured at a lone defect in a bulk crystal. They are of the same bond at a surface, at an interface or in a film, where its strain, screening and charge differ. Our shift was too large in 13 of the 14 where our defect was charged (mostly O–H), and too small in 15 of the 22 where it was neutral. On 6 shifts between two forms of a guest, mostly in heavily doped or implanted samples, r²SCAN's mean miss was 2.55 eV (89%), with every sign right. Most of that miss is from two shifts in SiO₂ between forms of opposite charge, which it made about 2.5 times too large.", "known_error": "In our tests in r²SCAN, a cell about twice as large moved 35 shifts at 16 charged defects by a mean 0.02 eV (1.5% of their mean size) and at most 0.08, and 12 shifts at 6 neutral ones by a mean 0.04 eV (6%) and at most 0.15, at a deep defect in silicon. A cutoff of 600 eV with harder PAW files for the light elements moved 20 shifts by a mean 0.01 eV (0.7%). Like atoms' core levels in the perfect cells differ by up to 0.04 eV, and mostly by under 0.01, so a shift of under 0.1 eV means little. Searching 61 defects again, with three times the random moves, found a lower state at 7 of their 183 stable charges (4%).", "notes": ["With one k-point, atoms that should be alike beside a deep defect in silicon can differ in their places and shifts, and the most shifted of them is the one given. This host's narrow gap probably gives it the same error."], "lines": [{"line": "F 1s", "atom": "F1", "which": "the defect's own F", "neighbours_in_r²SCAN": "1 Sn at 2.33 Å and 9 Ge at 2.47 to 2.94 Å", "Bader_charge_in_r²SCAN_e": -0.86, "against": "the line of F_i(-1) in the same crystal", "shift_eV": {"r²SCAN": 0.18, "HSE06": 0.18, "PBEsol": 0.15}, "agreement_between_methods": "The three methods agree on the sign. They span 0.03 eV, or 18% of their mean size.", "parts_in_r²SCAN_eV": {"initial_state": 0.11, "screening": 0.07}, "alignment_and_images_included_in_r²SCAN_eV": 0.04, "reference_sites_in_r²SCAN": [{"neighbours": "10 Ge at 2.37 to 2.86 Å", "Bader_charge_e": -0.85}]}, {"line": "Sn 3d", "atom": "Sn2", "which": "the defect's own Sn", "neighbours_in_r²SCAN": "1 F at 2.33 Å and 4 Ge at 2.58 to 2.62 Å", "Bader_charge_in_r²SCAN_e": 0.59, "against": "the line of Sn_Ge(0) in the same crystal", "shift_eV": {"r²SCAN": -0.33, "HSE06": -0.34, "PBEsol": -0.31}, "agreement_between_methods": "The three methods agree on the sign. They span 0.03 eV, or 9% of their mean size.", "parts_in_r²SCAN_eV": {"initial_state": -0.39, "screening": 0.06}, "alignment_and_images_included_in_r²SCAN_eV": -0.13, "reference_sites_in_r²SCAN": [{"neighbours": "4 Ge at 2.58 Å", "Bader_charge_e": 0.32}]}, {"line": "Ge 2p", "atom": "Ge7", "which": "the Ge whose bonds the defect changes most, or one of several such, which is on or near a site of its own, 2.6 Å from the nearest part of the defect", "neighbours_in_r²SCAN": "3 Ge at 2.42 to 2.45 Å, 1 Sn at 2.58 Å and 1 F at 2.94 Å", "Bader_charge_in_r²SCAN_e": -0.07, "against": "the line of Ge in the perfect crystal", "shift_eV": {"r²SCAN": -0.45, "HSE06": -0.46, "PBEsol": -0.41}, "agreement_between_methods": "The three methods agree on the sign. They span 0.05 eV, or 11% of their mean size.", "parts_in_r²SCAN_eV": {"initial_state": -0.42, "screening": -0.03}, "alignment_and_images_included_in_r²SCAN_eV": -0.1, "reference_sites_in_r²SCAN": [{"neighbours": "4 Ge at 2.45 Å", "Bader_charge_e": 0.0}]}], "structure_in_r²SCAN": {"shape": "One F lies between the sites, with 1 Sn at 2.33 Å and 9 Ge at 2.47 to 2.94 Å. One Sn lies on a 4-fold site of Ge, with 1 F at 2.33 Å and 4 Ge at 2.58 to 2.62 Å. Those two atoms are 2.33 Å apart.", "largest_force_eV_per_Å": 0.03, "triplet_above_the_closed_shell_at_this_structure_and_k_point_eV": 0.69, "nearest_and_most_shifted_atoms": {"columns": "atom, x, y and z (Å from the defect's middle), Bader charge (e), and initial-state shift (eV; F 1s, Ge 2p and Sn 3d) from its own site in the perfect crystal, or for one of the defect's own atoms from its reference. The initial-state shifts of Ge are rough here, with the d shell frozen, which has moved them by up to 0.6 eV, or more than their size", "rows": ["F1 0.672 0.672 -0.672 -0.86 +0.11", "Sn2 -0.672 -0.672 0.672 +0.59 -0.39", "Ge3 2.117 -0.722 -2.118 +0.16 -0.28", "Ge4 2.117 2.118 0.722 +0.16 -0.28", "Ge5 -0.723 2.118 -2.118 +0.16 -0.28", "Ge6 0.767 0.768 2.260 -0.07 -0.50", "Ge7 0.767 -2.260 -0.768 -0.07 -0.50", "Ge8 -2.260 0.767 -0.767 -0.07 -0.50", "Ge9 -2.184 -2.183 2.183 -0.12 -0.47", "Ge10 3.537 0.687 -0.687 +0.05 -0.27", "Ge11 0.686 3.538 -0.687 +0.05 -0.27", "Ge12 0.687 0.687 -3.537 +0.05 -0.27", "Ge13 2.136 -3.599 0.719 +0.00 -0.21", "Ge14 2.136 -0.719 3.599 +0.00 -0.21", "Ge15 -3.599 2.136 0.719 +0.00 -0.21", "Ge16 -0.719 -3.599 -2.136 +0.00 -0.21", "Ge17 3.531 3.532 2.134 -0.03 -0.34", "Ge18 3.531 -2.134 -3.532 -0.03 -0.34", "Ge19 -2.135 3.532 -3.532 -0.03 -0.33"]}, "references": {"F_i(-1)": "One F lies between the sites, with 10 Ge at 2.37 to 2.86 Å.", "Sn_Ge(0)": "One Sn lies on a 4-fold site of Ge, with 4 Ge at 2.58 Å."}, "primitive_cell_Å": ["0.0000 2.8289 -2.8289", "-2.8285 -2.8288 0.0000", "0.0000 2.8289 2.8289"], "supercell_matrix": [[3, 6, 3], [3, 0, 3], [3, 0, -3]], "nearest_image_Å": 17}, "run_times": ["r²SCAN relaxation in VASP, with core levels and a triplet's single point, 3 runs (216 to 217 atoms): 894 to 2,688 s each on 16 vCPUs (AMD EPYC, Intel Xeon).", "r²SCAN relaxation of the perfect cell in VASP, with core levels (216 atoms): 403 s on 16 vCPUs (AMD EPYC).", "r²SCAN single point in VASP, and its Bader charges in critic2, 4 runs (216 to 217 atoms): 765 to 1,195 s each on 16 vCPUs (AMD EPYC).", "r²SCAN single points without a core hole and with each, in VASP, from a semilocal warm-up, 5 runs (216 to 217 atoms): 1,013 to 1,684 s each on 16 vCPUs (AMD EPYC).", "HSE06 single point without a core hole, in VASP, from a semilocal warm-up, 6 runs (216 to 217 atoms): 1,335 to 2,954 s each on 16 vCPUs (AMD EPYC, Intel Xeon).", "HSE06 single point with a core hole, in VASP, from a semilocal warm-up, 6 runs (216 to 217 atoms): 1,688 to 2,880 s each on 16 vCPUs (AMD EPYC, Intel Xeon).", "PBEsol single points without a core hole and with each, in VASP, from a semilocal warm-up, 5 runs (216 to 217 atoms): 379 to 734 s each on 16 vCPUs (AMD EPYC).", "PBEsol single point without a core hole, in VASP, from a semilocal warm-up (216 atoms): 180 s on 16 vCPUs (AMD EPYC)."]}